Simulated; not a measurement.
{"formula": "K2Li4BiSb", "space_group": "Pmm2", "property": "band gap", "method": {"name": "HSE06, without phonons or spin–orbit coupling, but for the values that name the coupling", "program": "dft", "known_error": "In our tests on 56 compounds of Tl, Pb or Bi, HSE06 without spin–orbit coupling missed the measured gap by 0.5 eV on average, and was usually too wide."}, "notes": ["The change that spin–orbit coupling makes to the gap is from HSE06 made self-consistent with it.", "In our tests on 16 gaps under 4 eV, HSE06 with the coupling was 0.2 eV narrower than measured on average, and it can be 1 eV narrower in an ionic crystal."], "structure": {"cell": {"a": 4.803, "b": 7.114, "c": 6.492}, "sites": [["K", "1a", 0, 0, 0], ["K", "1d", 0.5, 0.5, 0.2232], ["Li", "2g", 0, 0.1961, 0.5026], ["Li", "2h", 0.5, 0.298, 0.7111], ["Bi", "1b", 0, 0.5, 0.7911], ["Sb", "1c", 0.5, 0, 0.4322]], "relaxed_in": "r²SCAN+rVV10", "starting_structure": "a calculated one from the Open Quantum Materials Database"}, "values": {"band_gap_eV": 1.15, "gap_type": "direct", "valence_top_at": "Γ", "conduction_bottom_at": "Γ", "least_direct_gap_eV": 1.15, "band_gap_with_spin_orbit_eV": 0.94, "least_direct_gap_with_spin_orbit_eV": 0.94}, "ground_state": {"method": "r²SCAN+rVV10", "program": "dft", "energy_above_hull_meV_per_atom": 1, "band_gap_eV": 1.04, "band_gap_with_spin_orbit_eV": 0.86, "magnetic_order": "none"}, "notes_on_the_results": {"notes": ["The coupling changes the ground state's gap by at most a third, and on average narrows its direct gaps by under a third of the least one, so the bands are taken not to be inverted by it."]}, "run_times": {"this_property": ["HSE06 single point with band energies, 3 runs (8 atoms, bands at 2 k-points): from 13 s (54 k-points) to 18 s (36 k-points) on 16 vCPUs (Intel Xeon), summing to 48 s.", "HSE06+SOC single point (8 atoms, 54 k-points): 1.8 min on 16 vCPUs (Intel Xeon).", "Together these used 42 vCPU-minutes."]}}